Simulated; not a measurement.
{"formula": "NaAgNpCl6", "space_group": "P-31c", "property": "relaxed structure and formation energy", "method": {"name": "r²SCAN+rVV10", "program": "dft", "known_error": "On compounds of Pa to Cm in our tests, with or without rVV10, it missed over 50 measured formation enthalpies by 0.07 to 0.08 eV per atom and 147 volumes by 2.2% on average."}, "notes": ["A learned potential took the relaxation's first steps, and DFT finished it. No distortion of lower symmetry was looked for, except any that an order of spins or orbitals brings, so the crystal may be unstable against one.", "The values with spin–orbit coupling rest on a further run, with no atom moved and the spins started along c. All the others leave it out. With Pa to Cm we haven't tested the coupling's effect on the formation energy against measurement, and it can differ much between functionals and between programs.", "The hull is built from a list of measured and predicted phases of these elements, in the same method. Most of those were relaxed by a learned potential and then loosely by DFT, which in a few left the potential's cell as it was.", "In our tests the cohesive energies of 22 transition metals missed by 0.4 eV per atom on average, and a compound carries its elements' errors in proportion.", "In our tests the cohesive energies of Th to Cm missed by up to 1 eV per atom.", "The formation energy is relative to bcc Na, fcc Ag, α-Np and Cl₂ molecules.", "Our list of phases has no other structure of this formula, so none was compared.", "A partly filled 5f shell has several states in r²SCAN, and a calculation can end in one that is up to 0.1 eV per atom above the lowest, with another gap and another ranking of the magnetic orders.", "The moments on neptunium are the spins alone, without the orbital moment, which opposes the spin and is usually as large or larger. The real moments on neptunium, and their order, may be quite different, or they may vanish.", "Neptunium has no stable isotope, so this crystal is radioactive.", "With spin–orbit coupling a gap in r²SCAN+rVV10 is usually too narrow, so it needn't be nearer the real one than the gap without.", "r²SCAN+rVV10 can choose the wrong magnetic order, or give one to a crystal that really has none."], "caution": "Some of these results are doubtful; see the notes after them.", "structure": {"cell": {"a": 6.769, "c": 11.813}, "sites": [["Na", "2c", "1/3", "2/3", 0.25], ["Ag", "2b", 0, 0, 0], ["Np", "2d", "2/3", "1/3", 0.25], ["Cl", "12i", 0.0156, 0.348, 0.6246]], "relaxed_in": "r²SCAN+rVV10", "before_relaxation": {"source": "a calculated one from the Alexandria database", "space_group": "P-31c", "cell": {"a": 6.915, "c": 12.094}, "sites": [["Na", "2c", "1/3", "2/3", 0.25], ["Ag", "2b", 0, 0, 0], ["Np", "2d", "2/3", "1/3", 0.25], ["Cl", "12i", 0.0233, 0.3518, 0.627]]}}, "values": {"formation_energy_eV_per_atom": -1.854, "energy_above_hull_meV_per_atom": 3, "cohesive_energy_eV_per_atom": 3.75, "band_gap_eV": 1.57, "gap_is_direct": false, "least_direct_gap_eV": 1.6, "density_g_per_cm3": 4.11, "volume_Å3_per_atom": 26.04, "magnetic_order": "ferromagnetic", "kind_of_order_is_decided_in_this_method": false, "net_moment_μB_per_formula_unit": 3.0, "formation_energy_with_spin_orbit_eV_per_atom": -1.85, "band_gap_with_spin_orbit_eV": 1.44, "dimensions_of_bonding": 3, "is_polar": false, "nearest_neighbours_Å": {"Np–Cl": 2.61, "Ag–Cl": 2.73, "Na–Cl": 2.75}, "neighbours": {"Na": "6 Cl at 2.75 Å [NaCl₆ octahedron, angles 84 to 94°]", "Ag": "6 Cl at 2.73 Å [AgCl₆ octahedron, angles 86 to 94°]", "Np": "6 Cl at 2.61 Å [NpCl₆ octahedron]", "Cl": "1 Np at 2.61 Å, 1 Ag at 2.73 Å and 1 Na at 2.75 Å"}, "shortest_distances_of_other_pairs_Å": {"Na–Np": 3.91}, "lowest_mixture_of_other_formulas": [{"formula": "Ag2NpCl6", "space_group": "Pnnm", "share_of_atoms": 0.5, "formation_energy_eV_per_atom": -1.523, "structure_is_from": "OQMD"}, {"formula": "Na2NpCl6", "space_group": "P4_2/mnm", "share_of_atoms": 0.5, "formation_energy_eV_per_atom": -2.19, "structure_is_from": "Alexandria"}], "energy_above_that_mixture_meV_per_atom": 3}, "notes_on_the_results": {"notes": ["The lowest orders that were compared lie within 1 meV per magnetic atom of each other, so in this method the crystal would order only below about 10 K, if at all, unless other pairs of spins couple more strongly.", "Through its 6 Cl, Na shares edges with 3 Np, and corners with 6 Ag. Through its 6 Cl, Ag shares corners with 6 Na and 6 Np. Through its 6 Cl, Np shares edges with 3 Na, and corners with 6 Ag.", "The magnetic order is undecided, since the lowest states are too close to rank with confidence.", "The band gap is indirect, from M to a point near k = (0.33, 0.33, 0.33). Both edges of the gap belong to the majority spin. The least direct gap within one spin lies at M. r²SCAN puts the filled 5f levels of neptunium too high and the empty ones too low, so the real gap may be much wider than r²SCAN's, as it was by 1.5 to 2 eV in our tests of three dioxides. Here k is in the reciprocal axes of the conventional cell."]}, "run_times": {"relaxation_and_ground_state": ["The learned potential PET-OMat, first guess at the structure, which DFT may not use (18 atoms): 14 s on 4 vCPUs (AMD EPYC).", "r²SCAN+rVV10 single point, 2 runs (18 atoms): 30 s (75 k-points, light settings) and 96 s (32 k-points, spin-polarised) on 4 vCPUs (Intel Xeon).", "r²SCAN+rVV10 single point, 22 runs (spin-polarised): from 20 s (18 atoms, 96 k-points, light settings) to 3.0 min (18 atoms, 96 k-points) on 16 vCPUs, summing to 26 min.", "r²SCAN+rVV10 single point (36 atoms, 54 k-points, spin-polarised): 4.4 min on 32 vCPUs (Intel Xeon).", "r²SCAN+rVV10 relaxation, 4 runs (spin-polarised): from 1.8 min (18 atoms, 144 k-points, 2 steps) to 4.1 min (36 atoms, 12 k-points, 6 steps) on 16 vCPUs (Intel Xeon), summing to 12 min.", "r²SCAN+rVV10 relaxation (36 atoms, 12 k-points, spin-polarised, 5 steps): 5.5 min on 32 vCPUs (Intel Xeon).", "r²SCAN+rVV10 single point with band energies, 4 runs (18 atoms, spin-polarised): from 50 s (18 k-points, bands at 13 k-points) to 3.2 min (96 k-points, bands at 57 k-points) on 16 vCPUs (Intel Xeon), summing to 9.3 min.", "r²SCAN+rVV10+SOC single point with band energies, 2 runs (18 atoms, 18 k-points): 4.2 min (bands at 13 k-points) and 28 min (with a search for the band edges over many further k-points) on 16 vCPUs (Intel Xeon).", "Together these used 27 vCPU-hours."]}}